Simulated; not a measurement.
{"formula": "AgBr", "space_group": "Fm-3m", "property": "the electronic and static permittivities, Born charges and optical vibrations at Γ", "method": {"name": "the dielectric response, starting from the crystal as relaxed in r²SCAN0", "program": "our DFT code", "run_in": "r²SCAN0", "as_run": ["Our DFT code calculated the response to a field and the vibrations at Γ by perturbation theory in r²SCAN0, for the relaxed crystal."], "by_quantity": ["birefringence: r²SCAN0, of the electrons alone, at long wavelengths; in size", "refractive index: r²SCAN0, of the electrons alone, at long wavelengths"], "in_general": "Perturbation theory gives the electronic permittivity and, except in most magnets, the Born charges. Where it can't take the ground state's functional, another stands in. Harmonic vibrations give the ions' part. Against measurements, r²SCAN's electronic permittivity was typically 5% off (HSE06's 2%), at worst 31% high or 66% low, and the top frequency 3%. Across 120 crystals, r²SCAN's static permittivity was typically 4% off below 20, and 21% above. Our DFT code gives the electrons' response and force constants. A repeat uses VASP. Our own scripts take slopes where runs give only forces or Berry phases, impose symmetry and sum rules, find the modes, and apply Gonze and Lee's formulas."}, "notes": ["Our DFT code calculated the response to a field and the vibrations at Γ by perturbation theory in r²SCAN0, for the relaxed crystal."], "values": {"electronic_permittivity": 4.49, "static_permittivity": 12.3, "refractive_index": 2.119, "birefringence": 0, "lowest_optical_vibration_at_Γ_in_cm⁻¹": 79, "highest_vibration_at_Γ_without_the_longitudinal_shift_in_cm⁻¹": 79, "highest_vibration_at_Γ_with_the_longitudinal_shift_in_cm⁻¹": 131}, "structure": {"cell": {"a": 5.799}, "sites": [["Ag", "4a", 0, 0, 0], ["Br", "4b", 0.5, 0.5, 0.5]], "relaxed_in": "r²SCAN0", "starting_structure": "a measured one from the Crystallography Open Database"}, "notes_on_the_results": {"notes": ["Electronic permittivity ε∞, with the ions held: 4.49. Well below the gap and above the vibrations, the mean gives a refractive index of 2.119.", "Born charges in e, as means over directions: Ag +1.49, Br −1.49.", "Static permittivity, with the ions free and the cell held: 12.3. The ions' part comes from the vibration at 79 cm⁻¹, whose kinetic energy is 57% Br and 43% Ag.", "Optical vibrations at Γ, without the longitudinal shift, in cm⁻¹: 79* (×3). Those marked * are infrared-active. With the field that a long polar wave brings, the highest frequency in any direction is 131 cm⁻¹."]}, "run_times": {"this_calculation": ["Our DFT code, r²SCAN0 DFPT Γ-point phonons with their ground state (2 atoms, 6×6×6 k-mesh): 19 s on 16 vCPUs (Intel Xeon).", "Our DFT code, r²SCAN0 single point (2 atoms, 4×4×4 k-mesh): 3 s on 16 vCPUs (Intel Xeon).", "Our DFT code, r²SCAN0 DFPT permittivity and Born charges with their ground state, 2 runs (2 atoms): 6 s (4×4×4 k-mesh) and 16 s (6×6×6 k-mesh) on 16 vCPUs (Intel Xeon).", "Together these used 12 vCPU-minutes."]}}